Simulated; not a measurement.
{"formula": "CdZn3O4", "space_group": "Pmn2_1", "property": "surface energy and band edges", "of": {"face": "(1 0 0)", "terminations": ["CdZnO2, with O at 1.55 Å beneath it as cut", "O, with 2 Zn at 0.12 Å beneath it as cut"]}, "method": {"name": "r²SCAN on a slab, with HSE06 for the band edges that are marked so", "program": "dft", "known_error": "In our tests on ten faces, ionisation energies were on average 0.4 eV off in HSE06 and 0.8 in r²SCAN, and up to 1.1 and 1.7 too low (MgO), and seven faces' affinities 0.3 and 0.4 eV off on average, and up to 0.9 and 1.2; the surface energy is untested."}, "notes": ["The cut breaks 9.8 Zn–O (1.96 to 1.99 Å) and 3.3 Cd–O (2.18 Å) bonds per nm², for the two new faces together.", "The slab's two sides differ, so its energy and stress are their means, and any pair of numbers is in the order of the terminations.", "The slab is bare and stoichiometric. A learned potential (PET-OMat) chose its cut and starting positions, from which r²SCAN relaxed it, with its middle held. A reconstruction may have been missed.", "The remaining notes are on the crystal's structure and ground state.", "The gap of an oxide of Zn, Cd, In or tetravalent Sn in r²SCAN is often half the real one."], "caution": "The crystal's structure or ground state is in some doubt; see the notes after the results.", "structure": {"cell": {"a": 6.657, "b": 5.757, "c": 5.338}, "sites": [["Cd", "2a", 0, 0.1637, 0], ["Zn", "2a", 0, 0.8226, 0.4986], ["Zn", "4b", 0.2486, 0.3361, 0.5005], ["O", "2a", 0, 0.1585, 0.583], ["O", "2a", 0, 0.8025, 0.129], ["O", "4b", 0.2325, 0.6545, 0.6319]], "relaxed_in": "r²SCAN", "starting_structure": "a calculated one from the Alexandria database", "slab": {"atoms": 48, "thickness_A": 20.0, "surface_cell": {"a": 5.34, "b": 5.76, "gamma": 90.0}}}, "values": {"mean_surface_energy_J_per_m2": 1.07, "ionisation_energy_eV": [5.67, 6.42], "electron_affinity_eV": [4.88, 5.63], "ionisation_energy_hse06_eV": [6.4, 7.22], "electron_affinity_hse06_eV": [4.41, 5.23], "mean_tensile_surface_stress_averaged_over_directions_N_per_m": -0.5, "outer_atoms_move_out_from_slab_middle_A": [{"Cd": -0.07, "Zn": -0.27, "O": -0.03}, {"O": 0.02}]}, "ground_state": {"method": "r²SCAN", "program": "dft", "energy_above_hull_meV_per_atom": 25, "magnetic_order": "none"}, "notes_on_the_results": {"notes": ["The remaining notes are on the crystal's structure and ground state.", "Learned potentials relaxed some other structures of this formula and put them higher, and DFT didn't calculate them, so one may still be lower."]}, "run_times": {"this_property": ["The learned potential PET-OMat, first guess at the structure, which DFT may not use (16 atoms): 10 s on 4 vCPUs (AMD EPYC).", "The learned potential PET-OMat, screening and relaxations of candidate slabs, 3 runs (at most 128 atoms): from 99 s (1 face) to 6.8 min (13 faces) on 16 vCPUs (AMD EPYC), summing to 10 min.", "r²SCAN relaxation in a fixed cell, 8 runs (cell with vacuum): from 16 s (32 atoms, 20 k-points, 4 steps) to 45 s (80 atoms, 15 k-points, 5 steps) on 16 vCPUs (AMD EPYC), summing to 4.0 min.", "r²SCAN single point, 9 runs (cell with vacuum): from 17 s (32 atoms, 30 k-points) to 63 s (80 atoms, 24 k-points) on 16 vCPUs (AMD EPYC), summing to 4.8 min.", "r²SCAN single point, 7 runs: from 18 s (32 atoms, 9 k-points, cell with vacuum) to 35 s (48 atoms, 6 k-points, cell with vacuum) on 4 vCPUs (AMD EPYC), summing to 3.2 min.", "r²SCAN single point with band energies, 4 runs (cell with vacuum): from 49 s (48 atoms, 30 k-points, bands at 22 k-points) to 2.4 min (80 atoms, 24 k-points, bands at 22 k-points) on 16 vCPUs (AMD EPYC), summing to 5.2 min.", "r²SCAN single point with band energies, 2 runs (16 atoms, bands at 1 k-point): 15 s (90 k-points) and 16 s (108 k-points) on 4 vCPUs (AMD EPYC).", "HSE06 single point, 5 runs: from 28 s (16 atoms, 90 k-points) to 83 s (48 atoms, 6 k-points, cell with vacuum) on 16 vCPUs (AMD EPYC), summing to 4.3 min.", "Together these used 7.9 vCPU-hours.", "These runs were for 4 cuts of its faces together."]}}